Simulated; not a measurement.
{"formula": "Ba2Pd5P4", "space_group": "Fmmm", "property": "relaxed structure and formation energy", "method": {"name": "r²SCAN", "program": "dft", "known_error": "On compounds other than oxides and halides in our tests, it missed measured formation enthalpies by 0.06 eV per atom and volumes by 1.6% on average. Its competing phases and elements may have used any of our builds. Put on one zero, their energies agreed within 0.13 meV per atom in nine of ten, but about one magnetic run in fifty ended in another state."}, "notes": ["A learned potential took the relaxation's first steps, and DFT finished it. No distortion of lower symmetry was looked for, except any that an order of spins or orbitals brings, so the crystal may be unstable against one.", "The hull is built from a list of measured and predicted phases of these elements, in the same method. Most of those were relaxed by a learned potential and then loosely by DFT, which in a few left the potential's cell as it was.", "In our tests the cohesive energies of 22 transition metals missed by 0.4 eV per atom on average, and a compound carries its elements' errors in proportion.", "The states at the Fermi level are averaged over about 0.1 eV.", "A label such as Pd1 counts that element's sites, in the structure's order.", "The formation energy is relative to bcc Ba, fcc Pd (ferromagnetic in r²SCAN, unlike the real metal; the moments lower that metal by about 10 meV per Pd atom) and black P (measured enthalpies usually start from red P or else from white P, which lies higher).", "Our list of phases has no other structure of this formula, so none was compared."], "structure": {"cell": {"a": 6.027, "b": 11.451, "c": 12.744}, "sites": [["Ba", "8i", 0, 0, 0.3512], ["Pd", "4a", 0, 0, 0], ["Pd", "8e", 0.25, 0.25, 0], ["Pd", "8f", 0.25, 0.25, 0.25], ["P", "16m", 0, 0.1576, 0.1255]], "relaxed_in": "r²SCAN", "before_relaxation": {"source": "a calculated one from the Alexandria database", "space_group": "Fmmm", "cell": {"a": 6.071, "b": 11.531, "c": 12.788}, "sites": [["Ba", "8i", 0, 0, 0.351], ["Pd", "4a", 0, 0, 0], ["Pd", "8e", 0.25, 0.25, 0], ["Pd", "8f", 0.25, 0.25, 0.25], ["P", "16m", 0, 0.1571, 0.1257]]}}, "values": {"formation_energy_eV_per_atom": -0.8, "energy_above_hull_meV_per_atom": 63, "cohesive_energy_eV_per_atom": 4.27, "band_gap_eV": 0.0, "states_at_fermi_level_per_eV_per_atom": 0.39, "unenhanced_sommerfeld_coefficient_mJ_per_K2_per_mol_of_atoms": 0.91, "density_g_per_cm3": 7.03, "volume_Å3_per_atom": 19.99, "magnetic_order": "none", "dimensions_of_bonding": 3, "is_polar": false, "nearest_neighbours_Å": {"Pd–P": 2.41, "Ba–P": 3.4}, "neighbours": {"Ba": "6 P (2 at 3.40 and 4 at 3.53 Å) and 6 Pd (4 at 3.48 and 2 at 3.56 Å) [2 more P at 3.93 Å]", "Pd1": "4 P at 2.41 Å [PdP₄ square, angles 83 to 97°]", "Pd2": "4 P at 2.44 Å and 2 Pd at 3.01 Å [PdP₄ square, angles 82 to 98°]", "Pd3": "4 P at 2.43 Å and 2 Pd at 3.01 Å [PdP₄, with angles of 98, 103 and 128°]", "P": "5 Pd (1 at 2.41, 2 at 2.43 and 2 at 2.44 Å) and 3 Ba (1 at 3.40 and 2 at 3.53 Å)"}, "shortest_distances_of_other_pairs_Å": {"Ba–Ba": 3.79}, "lowest_mixture_of_other_formulas": [{"formula": "BaPd2P2", "space_group": "P4/mmm", "share_of_atoms": 0.568, "formation_energy_eV_per_atom": -0.903, "structure_is_from": "the Materials Project"}, {"formula": "BaPd8P4", "space_group": "I4/m", "share_of_atoms": 0.295, "formation_energy_eV_per_atom": -0.676, "structure_is_by_analogy": true}, {"formula": "BaPdP", "space_group": "P2_1/c", "share_of_atoms": 0.136, "formation_energy_eV_per_atom": -1.107, "structure_is_from": "the Materials Project"}], "energy_above_that_mixture_meV_per_atom": 63}, "notes_on_the_results": {"notes": ["Through its 6 P, Ba shares faces with 2 Ba, edges with 2 Ba and 7 Pd, and corners with 16 Pd. Through its 4 P, Pd1 shares edges with 6 Ba and 4 Pd, and corners with 8 Pd (Pd–P–Pd 139°). Through its 4 P, Pd2 shares edges with 6 Pd, and corners with 12 Ba and 4 Pd (Pd–P–Pd 128°). Through its 4 P, Pd3 shares edges with 4 Ba and 4 Pd, and corners with 4 Ba and 8 Pd (Pd–P–Pd 128 to 139°).", "No lower state came from starting with parallel or opposed spins."]}, "run_times": {"relaxation_and_ground_state": ["The learned potential PET-MAD, first guess at the structure, which DFT may not use (11 atoms): 11 s on 4 vCPUs (AMD EPYC).", "r²SCAN single point, 7 runs (11 atoms): from 11 s (160 k-points, light settings) to 29 s (160 k-points, spin-polarised, light settings) on 4 vCPUs (AMD EPYC), summing to 2.2 min.", "r²SCAN single point, 5 runs: from 13 s (11 atoms, 8×8×8 k-mesh) to 39 s (22 atoms, 96 k-points, spin-polarised, light settings) on 16 vCPUs (AMD EPYC), summing to 1.7 min.", "r²SCAN relaxation (11 atoms, 192 k-points, 6 steps): 15 s on 16 vCPUs (AMD EPYC).", "r²SCAN single point with band energies (11 atoms, 240 k-points, bands at 223 k-points): 13 s on 16 vCPUs (AMD EPYC).", "Together these used 44 vCPU-minutes."]}}